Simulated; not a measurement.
{"formula": "HgScBr3", "space_group": "R-3", "property": "refractive index and optical absorption", "method": {"name": "r²SCAN+rVV10 by independent particles, moved to HSE06's gap, without excitons, local fields, phonons or spin–orbit coupling", "program": "dft", "known_error": "In our tests on 54 crystals with direct gaps over 1.2 eV, it missed the refractive index measured below the gap by 3% on average, while Abbe numbers were about a quarter too high, and absorption near the edge was often only half the measured."}, "notes": ["If p, d or f levels of Hg form a band edge, spin–orbit coupling mixes them, which can brighten a weak or forbidden transition, though not one that parity forbids, and can shrink the spread between polarisations.", "The onsets share the error of HSE06's gap. In our tests on 150 semiconductors to which it gave 1 to 4 eV, HSE06 missed the measured gap by 0.3 eV on average, and was up to about 1 eV too narrow in ionic ones.", "The remaining notes are on the crystal's structure and ground state.", "The gap of a halide in r²SCAN+rVV10 is typically 25 to 35% too narrow, by our tests."], "caution": "The crystal's structure or ground state is in some doubt; see the notes after the results.", "values": {"refractive_index_at_long_wavelengths": 2.04, "electronic_permittivity": 4.18, "refractive_index_at_589_nm": 2.17, "birefringence_at_long_wavelengths": 0.01, "birefringence_at_589_nm": 0.01, "abbe_number": null, "onset_of_direct_absorption_at_1_per_μm_eV": 2.53, "onset_above_band_gap_eV": 0.64, "onset_of_direct_absorption_at_10_per_μm_eV": 4.12, "direct_absorption_at_589_nm_per_μm": 0, "efficiency_of_an_ideal_solar_cell_0.5_μm_thick_by_direct_absorption_percent": 9.2}, "structure": {"cell": {"a": 6.61, "c": 27.332}, "sites": [["Hg", "6c", 0, 0, 0.1637], ["Sc", "6c", 0, 0, 0.3332], ["Br", "18f", 0.0007, 0.3503, 0.0562]], "relaxed_in": "r²SCAN+rVV10", "starting_structure": "a calculated one from the Alexandria database"}, "ground_state": {"method": "r²SCAN+rVV10", "program": "dft", "energy_above_hull_meV_per_atom": 94, "magnetic_order": "none"}, "notes_on_the_results": {"notes": ["Every transition is moved up by 0.57 eV, which makes the least direct gap 2.34 eV, as in HSE06. The band gap in HSE06 is 1.89 eV, and without phonons nothing is absorbed between the two.", "The transition across r²SCAN+rVV10's least direct gap, at Γ, is weak: its Kane energy 2|p|²/m is 0.05 eV, as a mean over polarisations (0.08 across c and 0.00 along c). That is summed over the 2 transitions within about 0.03 eV of the lowest. The first transition at that point whose mean Kane energy is 1 eV or more lies 1.97 eV higher.", "Some polarisation reaches 1 per μm at 2.49 eV, and at 2.63 eV all of them do, a spread of 0.14 eV. By axis, it is first reached at 2.49 eV across c and 2.63 eV along c.", "Up to 9 eV, the mean ε₂, smoothed by 0.1 eV, has peaks of 0.77 at 2.9 eV, 7.9 at 5.1 eV and 5.8 at 6.8 eV.", "The mean index rises by 0.1492 from 656 to 486 nm, for an Abbe number of 7.9, which doesn't count, since the crystal absorbs at or near those wavelengths.", "Sunlight (AM1.5G) offers 17.2 mA/cm² above the band gap of 1.89 eV, of which a film 500 nm thick on a mirror, with no reflection at its front, absorbs 6.4 by direct transitions. With only the radiative loss of a perfect absorber with that gap, a film's efficiency would be 9.2%. With so indirect a gap a real film also absorbs with a phonon's help, as silicon does, and could be far more efficient.", "The remaining notes are on the crystal's structure and ground state.", "The crystal's strongest bonds, judged by their lengths, formed layers before its relaxation, and now form a three-dimensional network."]}, "run_times": {"this_property": ["HSE06 single point with band energies (10 atoms, 49 k-points, bands at 4 k-points): 40 s on 16 vCPUs (Intel Xeon).", "r²SCAN+rVV10 single point with independent-particle optics (10 atoms, 49 k-points, 122 bands, k·p interpolation between the k-points): 53 s on 4 vCPUs (Intel Xeon).", "r²SCAN+rVV10 single point with independent-particle optics (10 atoms, 49 k-points, 1 k-point for the optics, 31 empty bands): 38 s on 4 vCPUs (Intel Xeon).", "Together these used 17 vCPU-minutes."]}}